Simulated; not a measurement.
{"material": "amorphous SiO₂/largely crystalline HfO₂ with an oxide layer of Lu, at 3.6×10¹⁴ cations/cm²", "family": "thinner and thicker dipole layers between amorphous silica and largely crystalline hafnia", "design": {"dopant": "Lu", "codopant": null, "share": 50, "cations": 4}, "added_cations_1e14_per_cm2": {"Lu": 3.63}, "method": "Learned potentials made this structure. NEP89 quenched the two films, and PET-MAD relaxed them, and then, with every mass set to 25 u, melted the middle of the stack at 5000 K, held it at 3200 K for 4.5 ps, cooled it to 1400 K in 9 ps and then to 100 K, and relaxed it. r²SCAN at 500 eV (PAW, Γ point, dipole correction) then relaxed it for up to 12 steps, towards 0.12 eV/Å. Atoms tagged 0 stayed where the potentials put them, and those tagged 2 moved as one body. The undoped stacks' and crystalline oxides' values were calculated beforehand in the DFT code, with the same PAW files. A threshold shift is the vacuum step of a blank, which is the same stack with a layer of HfO₂, less this stack's. The blank's layer has as many cations as this one. What HSE06 adds to the blank is taken from a blank with eight. No cell was tested for whether bonds still join the silica to the hafnia.", "check_against_measurements": "At this dose the method failed its check. With La, Al and Y, mean shifts from the blank were 0.165 V off, where predicting no shift gives 0.166, though the three came out in the measured order. From the stack with no layer, which wasn't the check's zero, they were 0.05 V off. The measured values were interpolated or scaled from other doses, and the other elements and quantities are unchecked at this one. No measured shift was compared for Lu.", "limits": "There is no silicon channel, gate metal or fixed charge, and the layer was put at the interface by hand. The potentials have no explicit long-range electrostatics. PET-MAD's energies favour large dipoles more than r²SCAN's do, so it probably exaggerates differences between layers. The slab's free faces can set its gap. The melt's height is fixed by an assumed volume for each oxide, which the added thickness mostly repeats.", "note": "This is one small glass. Its step scatters from glass to glass by 0.6 to 1.2 V, depending on the layer, so only the mean of many is a prediction. A state's shares are as the DFT code divides it among the atoms, and another division would give other shares.", "zero_of_the_shifts": "The blank only adds HfO₂ to HfO₂, which should shift nothing, yet its vacuum step lies 0.21 ± 0.05 V from that of the stack with no layer, for an unknown cause. So the zero of these shifts is unsure by about that much, and those from the blank were mostly more negative than the measured ones. This layer's mean shift is negative from the blank and positive from the stack with no layer, so the calculation doesn't show which way it moves a threshold.", "threshold_shift_of_all_cells_V": {"mean": -0.047, "standard_error": 0.087, "cells": 128, "mean_from_the_stack_with_no_layer": 0.166}, "r2SCAN": {"vacuum_step_hafnia_less_silica_eV": 0.093, "slab_gap_eV": 3.603, "highest_filled_state_shares": {"Si": 0.0, "O": 0.95, "Hf": 0.05, "Lu": 0.0}, "lowest_empty_state_shares": {"Si": 0.11, "O": 0.63, "Hf": 0.21, "Lu": 0.05}, "threshold_shift_V": -1.671, "largest_force_left_eV_per_angstrom": 0.106, "dopants": {"Lu": {"effective_coordination_number": 4.88, "oxygen_bond_angstrom": 2.172, "share_of_its_oxygens_on_Si": 0.6, "share_of_its_oxygens_on_Hf": 0.7}}, "Si_O_Si_bridges": 38, "oxygens_on_one_Si": 20, "O_O_bonds": 0}, "structure_from_the_learned_potentials": {"cell_angstrom": [10.5, 10.5, 28.0], "elements": "Si O O O O Si O Si O O O O O O O O Si O O O O Si Si O Si Si Si Si O O O O O O O O O Si O O O Si Si O O O Si O Si Si Si Si O O Si O O O O O O O Si Si O O Si Si O Si O O O O O O O Hf O O O O O O Hf Hf Hf Hf Hf Hf Hf O O Hf Hf Hf Hf Hf Hf Hf Hf Hf Hf O O O O O Hf O O O Hf O O Hf O O O O O O O O O O O O O Hf O O Hf O O O O O Hf O O O O O O Lu O Lu O O O Lu O Lu", "tags": "0000011001100101111111111000100010000001101111100111010010010100111111102211121211121211122221211111122122122111212211122212221222112222111221121111111111", "positions_angstrom": [[9.438, 1.567, 7.415], [3.667, 6.087, 7.575], [10.252, 8.343, 5.795], [7.912, 2.169, 7.568], [0.241, 3.894, 8.696], [9.71, 6.713, 15.828], [5.68, 3.993, 13.343], [0.986, 3.529, 7.323], [6.335, 0.138, 7.33], [7.375, 5.044, 10.571], [0.136, 1.94, 13.446], [3.45, 8.221, 9.098], [4.907, 9.695, 5.438], [1.131, 4.361, 12.98], [9.073, 8.654, 8.294], [7.338, 8.592, 13.56], [1.838, 5.572, 12.092], [8.16, 0.929, 13.337], [1.218, 5.573, 10.56], [4.641, 9.114, 11.966], [5.25, 1.225, 11.802], [6.527, 6.381, 10.444], [7.821, 5.259, 17.515], [10.089, 6.383, 14.261], [10.405, 5.058, 9.737], [6.342, 1.71, 7.685], [2.511, 9.424, 8.508], [1.383, 8.343, 5.998], [3.651, 3.367, 17.069], [2.467, 2.821, 7.445], [5.47, 8.047, 7.378], [5.261, 2.635, 6.869], [8.967, 5.706, 18.555], [9.355, 0.16, 6.635], [1.267, 4.969, 6.649], [10.402, 2.577, 6.559], [9.43, 6.233, 9.035], [3.481, 10.419, 5.85], [10.253, 1.352, 8.809], [1.7, 10.278, 9.624], [5.351, 6.299, 9.394], [2.72, 5.62, 6.328], [4.923, 4.669, 12.136], [7.358, 2.611, 11.397], [5.935, 1.794, 9.259], [5.664, 6.243, 11.911], [4.191, 1.306, 15.037], [7.583, 8.795, 6.049], [6.082, 9.27, 6.514], [5.859, 2.295, 10.755], [4.224, 0.081, 12.44], [9.031, 7.715, 9.613], [2.229, 6.995, 5.564], [1.421, 2.222, 10.728], [9.071, 9.065, 6.706], [2.196, 9.582, 5.279], [2.724, 0.563, 12.258], [1.453, 8.596, 7.604], [3.56, 4.339, 5.662], [7.446, 7.651, 10.179], [3.37, 10.364, 7.49], [9.882, 8.052, 10.901], [4.518, 7.212, 8.387], [3.714, 2.834, 6.348], [10.063, 9.834, 13.772], [9.661, 4.121, 10.847], [9.731, 0.656, 12.91], [8.222, 4.015, 11.466], [3.355, 4.942, 12.18], [0.642, 0.95, 10.108], [5.047, 3.699, 10.829], [3.457, 1.497, 5.419], [0.264, 9.823, 20.694], [3.768, 2.05, 20.902], [5.707, 1.978, 15.218], [0.867, 8.86, 16.926], [5.494, 0.659, 18.648], [7.267, 0.577, 22.283], [9.055, 8.123, 15.97], [7.263, 9.823, 20.696], [5.27, 3.573, 19.116], [6.629, 9.111, 16.647], [3.637, 0.91, 16.518], [5.515, 6.984, 22.714], [5.32, 7.556, 16.859], [3.766, 0.576, 22.281], [0.227, 4.782, 18.571], [7.127, 9.832, 18.51], [2.091, 7.398, 17.511], [2.015, 8.414, 21.179], [9.016, 3.168, 21.198], [9.014, 4.542, 22.668], [2.017, 1.727, 22.718], [1.904, 2.379, 12.658], [5.516, 8.414, 21.178], [9.103, 2.347, 17.223], [2.002, 2.158, 17.317], [7.142, 2.611, 13.879], [5.614, 7.922, 13.225], [3.638, 4.658, 18.615], [3.828, 10.025, 18.572], [7.265, 5.834, 22.293], [3.765, 5.834, 22.292], [5.015, 7.286, 14.906], [9.015, 6.983, 22.714], [5.514, 9.788, 22.645], [4.55, 0.028, 14.063], [2.013, 4.542, 22.667], [5.517, 3.166, 21.199], [3.645, 8.736, 17.047], [10.117, 0.454, 11.328], [2.17, 0.698, 18.685], [0.265, 5.833, 22.291], [8.377, 4.153, 13.068], [3.764, 4.574, 20.713], [0.266, 0.577, 22.282], [9.492, 3.111, 18.996], [1.871, 5.912, 18.912], [1.944, 3.365, 18.972], [0.264, 4.575, 20.712], [5.515, 4.542, 22.667], [7.266, 4.576, 20.712], [2.067, 8.647, 19.116], [0.266, 2.052, 20.903], [9.018, 9.786, 22.646], [2.014, 6.983, 22.712], [8.554, 2.765, 15.24], [3.766, 7.298, 20.897], [0.264, 7.297, 20.895], [9.016, 8.413, 21.179], [0.136, 1.006, 17.215], [9.022, 9.169, 18.905], [2.017, 3.166, 21.198], [9.016, 1.726, 22.72], [7.265, 7.297, 20.896], [7.268, 2.052, 20.904], [7.791, 0.852, 17.266], [7.43, 3.683, 17.429], [0.399, 9.904, 18.47], [5.518, 1.726, 22.721], [2.017, 9.789, 22.647], [3.103, 2.272, 14.321], [5.486, 8.574, 18.974], [3.761, 9.822, 20.694], [1.809, 7.047, 12.656], [10.061, 4.176, 14.529], [0.406, 3.53, 16.681], [10.474, 7.971, 12.864], [3.82, 6.198, 17.33], [8.641, 5.453, 16.041], [6.532, 6.166, 17.553], [8.107, 9.709, 15.166], [0.493, 6.245, 16.75], [5.68, 2.403, 17.476]]}, "structure_after_r2SCAN": {"cell_angstrom": [10.5, 10.5, 28.0], "elements": "Si O O O O Si O Si O O O O O O O O Si O O O O Si Si O Si Si Si Si O O O O O O O O O Si O O O Si Si O O O Si O Si Si Si Si O O Si O O O O O O O Si Si O O Si Si O Si O O O O O O O Hf O O O O O O Hf Hf Hf Hf Hf Hf Hf O O Hf Hf Hf Hf Hf Hf Hf Hf Hf Hf O O O O O Hf O O O Hf O O Hf O O O O O O O O O O O O O Hf O O Hf O O O O O Hf O O O O O O Lu O Lu O O O Lu O Lu", "tags": "0000011001100101111111111000100010000001101111100111010010010100111111102211121211121211122221211111122122122111212211122212221222112222111221121111111111", "positions_angstrom": [[9.438, 1.567, 7.415], [3.667, 6.087, 7.575], [10.252, 8.343, 5.795], [7.912, 2.169, 7.568], [0.241, 3.894, 8.696], [9.666, 6.871, 15.721], [5.639, 4.071, 13.312], [0.986, 3.529, 7.323], [6.335, 0.138, 7.33], [7.39, 5.048, 10.47], [0.131, 2.094, 13.39], [3.45, 8.221, 9.098], [4.907, 9.695, 5.438], [1.153, 4.491, 12.929], [9.073, 8.654, 8.294], [7.311, 8.742, 13.498], [1.854, 5.684, 12.03], [8.162, 1.055, 13.285], [1.231, 5.635, 10.501], [4.61, 9.21, 11.936], [5.246, 1.3, 11.813], [6.551, 6.39, 10.413], [7.745, 5.477, 17.376], [10.08, 6.53, 14.16], [10.418, 5.074, 9.724], [6.342, 1.71, 7.685], [2.511, 9.424, 8.508], [1.383, 8.343, 5.998], [3.554, 3.587, 16.996], [2.467, 2.821, 7.445], [5.47, 8.047, 7.378], [5.261, 2.635, 6.869], [8.889, 5.94, 18.409], [9.355, 0.16, 6.635], [1.267, 4.969, 6.649], [10.402, 2.577, 6.559], [9.43, 6.233, 9.035], [3.481, 10.419, 5.85], [10.253, 1.352, 8.809], [1.709, 10.292, 9.613], [5.364, 6.309, 9.378], [2.72, 5.62, 6.328], [4.92, 4.733, 12.083], [7.366, 2.653, 11.339], [5.916, 1.793, 9.25], [5.719, 6.277, 11.876], [4.149, 1.452, 14.978], [7.583, 8.795, 6.049], [6.082, 9.27, 6.514], [5.856, 2.333, 10.738], [4.188, 0.169, 12.432], [9.041, 7.718, 9.607], [2.229, 6.995, 5.564], [1.458, 2.287, 10.643], [9.071, 9.065, 6.706], [2.196, 9.582, 5.279], [2.692, 0.656, 12.217], [1.453, 8.596, 7.604], [3.56, 4.339, 5.662], [7.463, 7.664, 10.164], [3.37, 10.364, 7.49], [9.898, 8.094, 10.874], [4.518, 7.212, 8.387], [3.714, 2.834, 6.348], [10.074, 9.995, 13.777], [9.686, 4.148, 10.848], [9.737, 0.793, 12.892], [8.224, 4.056, 11.416], [3.373, 5.071, 12.068], [0.676, 0.989, 10.093], [5.05, 3.743, 10.79], [3.457, 1.497, 5.419], [0.161, 10.097, 20.621], [3.665, 2.323, 20.83], [5.676, 2.085, 15.168], [0.762, 9.073, 16.865], [5.384, 0.888, 18.592], [7.164, 0.851, 22.21], [9.001, 8.273, 15.856], [7.16, 10.097, 20.623], [5.189, 3.843, 19.029], [6.572, 9.329, 16.574], [3.54, 1.123, 16.442], [5.412, 7.258, 22.641], [5.228, 7.799, 16.776], [3.663, 0.849, 22.209], [0.146, 5.024, 18.51], [7.026, 10.066, 18.453], [2.01, 7.628, 17.435], [1.912, 8.688, 21.106], [8.913, 3.441, 21.126], [8.911, 4.815, 22.595], [1.914, 2.001, 22.645], [1.898, 2.502, 12.582], [5.413, 8.688, 21.106], [9.017, 2.565, 17.175], [1.91, 2.38, 17.259], [7.114, 2.718, 13.848], [5.624, 8.006, 13.142], [3.547, 4.891, 18.541], [3.726, 10.252, 18.503], [7.162, 6.107, 22.22], [3.662, 6.108, 22.22], [4.948, 7.488, 14.819], [8.912, 7.256, 22.641], [5.411, 10.062, 22.573], [4.486, 0.135, 14.052], [1.91, 4.815, 22.594], [5.414, 3.44, 21.126], [3.55, 8.971, 16.955], [10.155, 0.527, 11.326], [2.078, 0.932, 18.613], [0.162, 6.107, 22.219], [8.329, 4.269, 13.005], [3.66, 4.848, 20.64], [0.163, 0.851, 22.209], [9.397, 3.363, 18.923], [1.784, 6.16, 18.84], [1.844, 3.608, 18.894], [0.161, 4.849, 20.639], [5.412, 4.816, 22.594], [7.163, 4.849, 20.64], [1.98, 8.887, 19.038], [0.163, 2.326, 20.83], [8.915, 10.06, 22.574], [1.911, 7.257, 22.639], [8.525, 2.907, 15.17], [3.663, 7.571, 20.824], [0.161, 7.57, 20.822], [8.913, 8.686, 21.106], [0.038, 1.217, 17.159], [8.922, 9.406, 18.832], [1.914, 3.44, 21.126], [8.913, 2.0, 22.648], [7.162, 7.57, 20.823], [7.164, 2.325, 20.831], [7.688, 1.1, 17.258], [7.341, 3.907, 17.307], [0.306, 10.125, 18.402], [5.415, 2.0, 22.648], [1.914, 10.062, 22.574], [3.125, 2.433, 14.189], [5.382, 8.806, 18.884], [3.658, 10.096, 20.621], [1.839, 7.166, 12.575], [10.048, 4.317, 14.476], [0.325, 3.728, 16.59], [10.525, 8.144, 12.837], [3.753, 6.437, 17.274], [8.59, 5.618, 15.904], [6.473, 6.403, 17.382], [8.052, 9.874, 15.109], [0.449, 6.431, 16.64], [5.594, 2.623, 17.422]]}, "run_times": ["melt and quench of 2 cells with the learned potential PET-MAD, 64 runs (154 atoms): 1,735 to 4,875 s each on 4 vCPUs (AMD EPYC, Intel Xeon).", "r²SCAN relaxation, 128 runs (154 atoms): 93 to 988 s each on 16 vCPUs (AMD EPYC, Intel Xeon).", "HSE06 single point, 4 runs (154 atoms): 385 to 633 s each on 16 vCPUs (AMD EPYC, Intel Xeon)."]}